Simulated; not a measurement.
{"formula": "Rb2CoS2", "space_group": "Ibam", "property": "magnetic ordering temperature, exchange couplings and magnons", "method": {"name": "r²SCAN linear response, with a classical Monte Carlo", "program": "The DFT code and UppASD 6.0.2", "known_error": "On insulators it came within a fifth of the measured ordering temperature for 10 of 16 in our first test, but within a quarter for only 3 of 11 in a second, where it gave 0.5 to 5 times the measured one."}, "notes": ["These values belong to the calculated collinear order, which may well not be the real one, and another order would have others.", "The spins are turned slightly, with all the electrons free to relax, and the energy is mapped on E = −Σ J e·e over pairs of unit vectors, so a positive J favours parallel spins.", "The response is on a k-mesh of 75 points, with 112 empty bands and a smearing of 0.05 eV.", "The model leaves out anisotropy, which can hold a collinear order against a small gain.", "The Curie–Weiss temperature is much rougher than an ordering temperature, and can have the wrong sign where couplings compete.", "A coupling's neighbours are the number of such pairs that an atom of its first site has, on average.", "With the same couplings, quantum spins S would have mean-field and Curie–Weiss temperatures (S + 1)/S times as large as these classical ones.", "The remaining notes are on the crystal's structure and ground state.", "Without a U, the gap in r²SCAN+rVV10 of a compound with moments on an open d shell can be several times too narrow.", "r²SCAN+rVV10 can choose the wrong magnetic order, or give one to a crystal that really has none."], "caution": "Some of these results are doubtful; see the notes after them.", "values": {"neel_temperature_K": null, "mean_field_temperature_K": 407, "curie_weiss_temperature_K": -392, "model_keeps_the_order": false, "magnon_bandwidth_meV": null, "mean_spins_with_what_they_induce_μB": {"Co": 2.79}, "chief_couplings": [{"pair": "Co–Co", "distance_Å": 3.07, "neighbours": 2, "spins": "opposed", "J_meV": -51.2}, {"pair": "Co–Co", "distance_Å": 6.14, "neighbours": 2, "spins": "parallel", "J_meV": 1.0}, {"pair": "Co–Co", "distance_Å": 7.99, "neighbours": 8, "spins": "parallel", "J_meV": -0.04}, {"pair": "Co–Co", "distance_Å": 9.2, "neighbours": 2, "spins": "opposed", "J_meV": -0.28}]}, "structure": {"cell": {"a": 6.887, "b": 13.056, "c": 6.135}, "sites": [["Rb", "8j", 0.1609, 0.352, 0], ["Co", "4a", 0, 0, 0.25], ["S", "8j", 0.175, 0.0966, 0]], "relaxed_in": "r²SCAN+rVV10", "starting_structure": "a calculated one from the Materials Project"}, "ground_state": {"method": "r²SCAN+rVV10", "program": "dft", "energy_above_hull_meV_per_atom": 0, "magnetic_order": "antiferromagnetic"}, "notes_on_the_results": {"notes": ["In this calculation it is an insulator.", "All of one atom's couplings add up to: Co +105 meV. In such a sum each counts as positive where it favours this order. The model fades them out between 7 and 14 Å, and each sum is of the faded ones, though the chief couplings are given whole. In the model, parallel spins lie 103 meV per spin above this order, with the structure held.", "Cooled in UppASD, the model ends in another collinear order, 0.16 meV per spin below this order. That gain is 0.3% of the cooled state's energy. In that state the Co–Co pairs at 7.99 Å that are parallel in this order have a mean cosine of −1.00, and the Co–Co pairs at 9.60 Å that are opposed in this order have a mean cosine of +1.00.", "In a classical Monte Carlo (UppASD) the cooled state orders at 32 K, against 407 K in mean field. Since that state isn't the collinear order that was calculated, only the mean-field figure, which is nearly the same for both, is given as a value. Its couplings of over a twentieth of the strongest join the spins only into chains. The Monte Carlo's figure then rests on what little holds the order together, and on the shape of the sample that was simulated, so it isn't given as a value. Whether and where the real crystal orders would also depend on quantum fluctuations and on the anisotropy, which is left out."]}, "run_times": {"this_property": ["r²SCAN single point (10 atoms, 48 k-points, spin-polarised, light settings): 15 s on 4 vCPUs (AMD EPYC).", "r²SCAN single point with exchange couplings (10 atoms, 75 k-points, spin-polarised): 2.2 min on 16 vCPUs (AMD EPYC).", "UppASD, classical Heisenberg Monte Carlo temperature scan with the model's ground state (2 spins and 78 couplings per cell, supercells of some thousands of spins): 21 s on 16 vCPUs (Intel Xeon).", "Together these used 42 vCPU-minutes."]}}